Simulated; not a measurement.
{"reaction": "[Cu(C₂H₄NO₂)(H₂O)₄]⁺ + e⁻ ⇌ [Cu(C₂H₄NO₂)(H₂O)] + 3 H₂O", "what": "Reduction of Cu(II) with 1 × glycinate, at a net charge of +1, to Cu(I), with no proton", "ligand": {"name": "glycinate", "as_a_neutral_molecule": "C₂H₅NO₂", "SMILES_without_its_movable_protons,_and_with_its_donors_numbered": "[NH2:1]CC([O-:2])=[O:3]"}, "about": "An equilibrium in water at 25 °C and infinite dilution, of the sort that decides what wet etches, cleans and polishes dissolve and keep in solution. A complex here has one central atom, and is given in its lowest form found, with whatever number of bound waters that has. Ions and ligands are crossed to fill series, so many of these species would really precipitate, polymerise or react further, or form too slowly to be seen, and none of that is considered.", "series": ["Reduction of M(II) with 1 × glycinate, at a net charge of +1, to M(I), with no proton", "Reduction of Cu(II) with 1 × L, at a net charge of +1, to Cu(I), with no proton", "Reduction of Cu(II) with n × glycinate, at a net charge of +2 − n, to Cu(I), with no proton", "Reduction of Cu(II) with 1 × glycinate, at a net charge of q, to Cu(I), with no proton"], "method": {"solvent": "There are two models of the water, both inside a continuum. The fuller one gives each solute 12 explicit outer waters, beyond any that are bound to its centre. The other has no outer waters. The continuum has no hydrogen bonds, and hydrates small or highly charged ions too weakly, so without outer waters a reaction that neutralises charge is often too favourable by many powers of ten.", "structures": "The learned potential OrbMol-v2, with a cheap continuum and corrections from DFT, searched the number of bound waters, the donors, the protons' places, the shape and the conformation. The lowest forms were then relaxed in B3LYP-D4 by PySCF, in C-PCM water with SMD's radii, with def2-SVP on H to F, def2-TZVP on heavier atoms (less the main groups' f functions), and diffuse functions on N, chalcogens and halogens. They were ranked by their free energy in ωB97M-V, the main method, less 8 kJ/mol for each bound water, which is our estimate of its gain from outer waters. The lowest was given outer waters, as were any close second and any likely form with one or two more bound waters, which may last only among outer ones. The lowest of those was then taken, by that method and the potential's vibrations, or by DFT's own where those were in doubt. It's used in every method. The model with no outer waters uses the form from which that cluster was begun, which needn't be its own lowest. Except under its clusters, a species is described below as it is with no outer waters.", "outer_waters": "The learned potential searched about 250 arrangements of the outer waters on that form, and B3LYP-D4 relaxed the whole of the likeliest cluster in which the solute keeps its protons and ligands. Its vibrations are from one-sided differences of DFT's forces, less the potential's estimate of their anharmonic error. A solute X has the chemical potential of X(H₂O)₁₂, less that of (H₂O)₁₂ at a twelfth of the liquid's concentration. One minimum so stands for the liquid's many arrangements. Bound waters may come off as it relaxes, which leaves more than 12 outer ones, and those further ones are subtracted at water's own chemical potential. The solute's conformation isn't searched again among the waters, so it may keep an inner hydrogen bond that they would really open. A free ligand, or an ion with only water's ligands, usually has the mean of two or three independent searches. Any CCSD(T) value with outer waters is ωB97M-V's, plus what CCSD(T) changes in the reaction without them, in which each proton is for this counted as H₃O⁺ less H₂O. There is none if a species has another form among the waters.", "free_energies": "All methods share the terms for nuclear motion: a rigid rotor with B3LYP-D4's unscaled harmonic vibrations, from differences of its forces, with Grimme's free-rotor entropy for modes under about 100 cm⁻¹. Small imaginary wavenumbers, which waters' nearly free turns often give, count as real. The terms include the spin's multiplicity and the symmetry number, which for a complex and its clusters is that of its donors on the nearest ideal polyhedron, halved if it's chiral and its ligand isn't. A linear complex has the whole molecule's, if that is larger. Other forms, conformers and orbital degeneracy aren't counted. Solutes are at 1 mol/L, and water is the pure liquid.", "energies": "Final energies are single points by PySCF, in the def2-TZVPD basis with density fitting, in SMD's continuum of water at 25 °C, with SMD18's radii for Br and I and at least 2 Å for each metal. Elements past Kr have def2's scalar-relativistic core potentials, and there is no other relativity, no spin–orbit coupling and no counterpoise correction. The second continuum is C-PCM, with 1.2 times the van der Waals radii (1.32 Å for H, and at least 2.4 Å for metals) and no surface tensions. The values in a vacuum are on the same structures. There most ions with two or more negative charges don't bind their last electrons, which only the basis holds in. Open shells are unrestricted. Several fillings of the centre's open shell were tried where its levels lie close.", "water": "With outer waters, a water molecule's chemical potential is the step from (H₂O)₁₂ to (H₂O)₁₃, by the means of about 16 searches of each. Without them, it's that of one molecule in the continuum, at 55.34 mol/L.", "protons": "With outer waters, the proton's chemical potential is calculated, as the step from (H₂O)₁₂ to H⁺(H₂O)₁₂. Without them it isn't calculated: its hydration free energy is −1112.5 kJ/mol, which Tissandier and colleagues derived from measurements (as given by Kelly, Cramer and Truhlar, J. Phys. Chem. B 111, 408).", "electrons": "The electron is at the standard hydrogen electrode, with H₂ gas at 1 bar calculated in the same method.", "properties": "Charges, spins and Wiberg's bond orders are of ωB97M-V's orbitals in SMD, in intrinsic atomic orbitals that are built on the free atoms' Hartree–Fock orbitals. The frontier levels are that calculation's too, where the lowest empty one is often a diffuse state, and the dipole is about the centre of mass.", "tests": "Of 464 species that were searched again with twice the starts, 13 came out over 14 kJ/mol lower with outer waters, which is 2.5 powers of ten in a constant, and 13 as much higher. The largest fall was 25 kJ/mol. Of 925 searches of outer waters on ions that had several, 1 ended over 25 kJ/mol above their middle one, or the lower of two. Such a stray is left out, but wouldn't be noticed in a complex with a ligand, which nearly always has only one. In 189 reactions with no outer waters, ωB97M-V/def2-QZVPPD was 2.9 kJ/mol from the main method on average (4.2% of their free energies' mean size). In 189 reactions with no outer waters, ωB97M-V by Psi4 was 0.9 kJ/mol from the main method on average (1.3% of their free energies' mean size).", "runs": "The runs below include those on rival forms, whose warnings needn't apply to the forms that are used."}, "results": [{"model": "with 12 outer waters", "equation": "[Cu(C₂H₄NO₂)(H₂O)₄]⁺ + e⁻ ⇌ [Cu(C₂H₄NO₂)(H₂O)] + 3 H₂O", "known_error": "Against 76 potentials that were measured, or follow from measured constants, ωB97M-V's values with 12 outer waters were 0.20 V off on average (34% of their mean size), with a mean error of +0.12. The other methods' average misses were: PBE0-D3(BJ) 0.19, r²SCAN-D4 0.31, CCSD(T) 0.08 (on 12). Between like-charged cases that differ only in the ion or the ligand, the 104 changes were off by 35% of their measured mean size, and 96% of the 83 of 0.2 V or more had the right sign. Within one oxidation state, the 46 changes were off by 14% of their measured mean size, and 100% of the 35 of 0.2 V or more had the right sign. The check of ωB97M-V, whose marks were 0.3 V, 50% and 85%, was passed. For the 4 with this case's charges, the mean error was +0.19. For the 12 with this ion, the mean error was −0.09, with a standard deviation of 0.09. Too few have this ligand to give an error for those.", "scatter": "Independent searches of one solute's outer waters scatter by about 6 kJ/mol, which here is a standard deviation of about 0.08 in the value.", "standard potential against the hydrogen electrode, in V": {"ωB97M-V": -0.09, "PBE0-D3(BJ)": 0.11, "r²SCAN-D4": -0.2}, "agreement": "The 3 methods differ in sign, and span 0.31. They share the structures and the model of the water, whose errors aren't in that spread."}, {"model": "with no outer waters", "equation": "[Cu(C₂H₄NO₂)(H₂O)₄]⁺ + e⁻ ⇌ [Cu(C₂H₄NO₂)(H₂O)] + 3 H₂O", "known_error": "Against 76 potentials that were measured, or follow from measured constants, ωB97M-V's values with no outer waters were 0.47 V off on average (83% of their mean size), with a mean error of +0.43. The other methods' average misses were: PBE0-D3(BJ) 0.36, r²SCAN-D4 0.27, LC-ωPBE-D3(BJ) 0.44, CCSD(T) 0.29 (on 12). Between like-charged cases that differ only in the ion or the ligand, the 104 changes were off by 29% of their measured mean size, and 99% of the 83 of 0.2 V or more had the right sign. Within one oxidation state, the 46 changes were off by 18% of their measured mean size, and 100% of the 35 of 0.2 V or more had the right sign. The check of ωB97M-V, whose marks were 0.3 V, 50% and 85%, was missed. For the 4 with this case's charges, the mean error was +0.48. For the 12 with this ion, the mean error was +0.38, with a standard deviation of 0.18. Too few have this ligand to give an error for those.", "standard potential against the hydrogen electrode, in V": {"ωB97M-V": 0.34, "PBE0-D3(BJ)": 0.15, "r²SCAN-D4": -0.09, "LC-ωPBE-D3(BJ)": 0.39}, "agreement": "The 4 methods differ in sign, and span 0.48, or 141% of ωB97M-V's value. They share the structures and the model of the water, whose errors aren't in that spread.", "in_another_continuum": {"ωB97M-V in C-PCM": 0.33}}], "free_energy's_parts_kJ_per_mol, with H₂ as the reductant": {"ωB97M-V energy in a vacuum": 1020.3, "ωB97M-V SMD solvation": 158.4, "the protons' cited hydration": -1112.5, "B3LYP-D4 nuclear motion, with spin and symmetry": -99.2, "total with no outer waters": -33.1, "ωB97M-V change to the model with outer waters": 41.9, "total with 12 outer waters": 8.8}, "species": [{"species": "[Cu(C₂H₄NO₂)(H₂O)₄]⁺", "spin": "doublet", "spins_tried": ["doublet"], "ωB97M-V_⟨S²⟩": 0.752, "coordination_number": 6, "shape": "octahedral", "opposite_each_other": ["H₂O and H₂O", "H₂O and amine N of C₂H₄NO₂", "H₂O and carboxyl O of C₂H₄NO₂"], "bonds_to_the_centre": [{"donor": "carboxyl O of C₂H₄NO₂", "B3LYP-D4_lengths_Å": [1.968], "ωB97M-V_bond_orders": [0.24]}, {"donor": "amine N of C₂H₄NO₂", "B3LYP-D4_lengths_Å": [2.008], "ωB97M-V_bond_orders": [0.26]}, {"donor": "H₂O", "B3LYP-D4_lengths_Å": [2.043, 2.062, 2.41, 2.416], "ωB97M-V_bond_orders": [0.16, 0.15, 0.06, 0.06]}], "ωB97M-V_charges_e": {"Cu": 1.4, "C₂H₄NO₂": -0.66, "H₂O, on average": 0.06}, "ωB97M-V_spin_on_the_centre": 0.74, "most_positive_proton": {"on": "O", "ωB97M-V_charge_e": 0.438, "B3LYP-D4_bond_length_Å": 0.972}, "ωB97M-V_levels_eV": {"highest filled": -10.01, "lowest empty": -0.47}, "ωB97M-V_dipole_D": 18.28, "ωB97M-V_SMD_solvation_energy_kJ_per_mol": -408.2, "B3LYP-D4_zero_point_energy_kJ_per_mol": 437.8, "symmetry_number": 1, "searched": {"relaxations by the learned potential": 528, "constitutions ranked by DFT": 91, "forms that DFT began to relax": 10}, "other_forms": [{"form": "[Cu(C₂H₄NO₂)(H₂O)₃]⁺", "spin": "doublet", "shape": "square pyramidal", "donors": {"amine N of C₂H₄NO₂": 1, "carboxyl O of C₂H₄NO₂": 1, "H₂O": 3}, "free_energy_above_it_with_no_outer_waters_kJ_per_mol": {"ωB97M-V": -1.6, "PBE0-D3(BJ)": -4.4, "r²SCAN-D4": -2.5, "LC-ωPBE-D3(BJ)": -6.6}}, {"form": "[Cu(C₂H₄NO₂)(H₂O)₂]⁺", "spin": "doublet", "shape": "square planar", "donors": {"amine N of C₂H₄NO₂": 1, "carboxyl O of C₂H₄NO₂": 1, "H₂O": 2}, "free_energy_above_it_with_no_outer_waters_kJ_per_mol": {"ωB97M-V": 5.5, "PBE0-D3(BJ)": 0.1, "r²SCAN-D4": 4.9, "LC-ωPBE-D3(BJ)": -3.8}}], "B3LYP-D4_harmonic_wavenumbers_cm⁻¹": "44 62 69 73 77 88 109 113 116 127 130 142 147 153 158 183 246 264 276 286 336 339 360 370 459 485 502 518 584 616 637 644 732 913 939 1063 1079 1155 1309 1345 1385 1426 1576 1577 1580 1580 1582 1645 3078 3138 3486 3558 3740 3743 3765 3769 3815 3815 3843 3846", "B3LYP-D4_atoms_Å": "Cu 0.000 0.000 0.000; N -0.679 0.027 1.889; C 0.443 0.354 2.788; C 1.567 1.063 2.033; O 1.522 1.000 0.747; O 2.472 1.628 2.663; H -1.114 -0.862 2.143; H -1.410 0.741 1.940; H 0.122 0.971 3.639; H 0.867 -0.578 3.190; O -1.626 -1.037 -0.729; O 1.013 -2.153 0.385; O 0.857 0.010 -1.854; O -1.304 1.956 -0.559; H -0.904 2.733 -0.138; H -2.273 -0.455 -1.164; H 1.452 -2.492 -0.411; H 0.238 0.205 -2.578; H -1.275 2.153 -1.508; H 0.365 -2.837 0.613; H -1.391 -1.705 -1.395; H 1.566 0.670 -1.934", "forms_compared_with_outer_waters": {"about": "Each is from its own search, and as DFT left it. Their free energies are by ωB97M-V and the learned potential's vibrations, and are unsure by about 10 kJ/mol. ", "forms": [{"form": "[Cu(C₂H₄NO₂)(H₂O)₄]⁺", "spin": "doublet", "shape": "octahedral", "donors": {"amine N of C₂H₄NO₂": 1, "carboxyl O of C₂H₄NO₂": 1, "H₂O": 4}, "free_energy_kJ_per_mol": 0}, {"form": "[Cu(C₂H₄NO₂)(H₂O)₃]⁺", "spin": "doublet", "shape": "square pyramidal", "donors": {"amine N of C₂H₄NO₂": 1, "carboxyl O of C₂H₄NO₂": 1, "H₂O": 3}, "free_energy_kJ_per_mol": 17}]}, "its_clusters_with_outer_waters": [{"hydrogen_bonds_given_to_the_outer_waters": 8, "hydrogen_bonds_taken_from_them": 6, "ωB97M-V_charge_on_them_e": 0.22, "B3LYP-D4_bonds_to_the_centre_Å": {"carboxyl O of C₂H₄NO₂": [1.97], "amine N of C₂H₄NO₂": [2.016], "H₂O": [2.029, 2.044, 2.426, 2.546]}, "ωB97M-V_chemical_potential_less_that_with_no_outer_waters_kJ_per_mol": -20.7}], "the_first_cluster's_B3LYP-D4_atoms_Å": "Cu 0.000 0.000 0.000; N -0.861 -0.180 1.814; C 0.157 0.048 2.854; C 1.321 0.859 2.300; O 1.368 0.984 1.022; O 2.178 1.345 3.056; H -1.296 -1.096 1.925; H -1.614 0.520 1.858; H -0.257 0.556 3.737; H 0.565 -0.918 3.185; O -1.451 -1.017 -0.988; O 1.059 -2.174 0.199; O 1.091 0.249 -1.710; O -1.152 2.190 -0.601; H -0.417 2.793 -0.350; H -2.166 -0.432 -1.367; H 2.031 -1.987 0.277; H 0.661 0.902 -2.320; H -1.091 2.135 -1.579; H 0.950 -2.581 -0.674; H -1.041 -1.481 -1.760; H 2.003 0.577 -1.501; O -3.114 1.781 1.322; H -2.521 1.965 0.561; H -3.700 1.056 1.021; O -0.474 1.800 -3.274; H -0.204 2.471 -3.917; H -1.019 1.133 -3.768; O -4.679 -0.404 0.408; H -5.611 -0.565 0.619; H -4.203 -1.252 0.582; O 4.183 2.306 1.328; H 3.489 2.016 1.969; H 4.065 3.265 1.254; O -0.020 -1.904 -3.108; H 0.689 -1.314 -2.775; H 0.375 -2.782 -3.217; O -1.979 -0.225 -4.304; H -2.648 -0.176 -3.594; H -1.362 -0.927 -4.013; O 3.631 0.922 -0.978; H 4.326 1.113 -1.626; H 3.820 1.499 -0.192; O 3.667 -1.483 0.401; H 3.737 -0.669 -0.153; H 4.305 -2.107 0.024; O -2.997 -2.604 0.636; H -3.370 -3.348 0.139; H -2.404 -2.137 -0.001; O 1.183 3.570 0.090; H 1.712 3.722 -0.708; H 1.468 2.687 0.415; O -3.523 0.387 -1.939; H -4.101 0.141 -1.176; H -3.370 1.341 -1.844; O -0.617 -3.591 1.955; H 0.028 -3.120 1.383; H -1.486 -3.348 1.574"}, {"species": "[Cu(C₂H₄NO₂)(H₂O)]", "spin": "singlet", "coordination_number": 3, "shape": "distorted T-shaped", "opposite_each_other": ["H₂O and amine N of C₂H₄NO₂"], "bonds_to_the_centre": [{"donor": "amine N of C₂H₄NO₂", "B3LYP-D4_lengths_Å": [1.974], "ωB97M-V_bond_orders": [0.24]}, {"donor": "carboxyl O of C₂H₄NO₂", "B3LYP-D4_lengths_Å": [2.246], "ωB97M-V_bond_orders": [0.07]}, {"donor": "H₂O", "B3LYP-D4_lengths_Å": [1.963], "ωB97M-V_bond_orders": [0.18]}], "ωB97M-V_charges_e": {"Cu": 0.72, "C₂H₄NO₂": -0.82, "H₂O": 0.1}, "most_positive_proton": {"on": "O", "ωB97M-V_charge_e": 0.442, "B3LYP-D4_bond_length_Å": 0.972}, "ωB97M-V_levels_eV": {"highest filled": -8.419, "lowest empty": 0.624}, "ωB97M-V_dipole_D": 15.27, "ωB97M-V_SMD_solvation_energy_kJ_per_mol": -157.5, "B3LYP-D4_zero_point_energy_kJ_per_mol": 247.3, "symmetry_number": 1, "searched": {"relaxations by the learned potential": 528, "constitutions ranked by DFT": 57, "forms that DFT began to relax": 12}, "other_forms": [{"form": "[Cu(C₂H₄NO₂)(H₂O)₂]", "spin": "singlet", "shape": "T-shaped", "donors": {"amine N of C₂H₄NO₂": 1, "H₂O": 2}, "free_energy_above_it_with_no_outer_waters_kJ_per_mol": {"ωB97M-V": 17.0, "PBE0-D3(BJ)": 14.7, "r²SCAN-D4": 13.4, "LC-ωPBE-D3(BJ)": 19.6}}, {"form": "[Cu(C₂H₄NO₂)(H₂O)₃]", "spin": "singlet", "shape": "seesaw", "donors": {"amine N of C₂H₄NO₂": 1, "H₂O": 3}, "free_energy_above_it_with_no_outer_waters_kJ_per_mol": {"ωB97M-V": 24.8, "PBE0-D3(BJ)": 25.8, "r²SCAN-D4": 19.6, "LC-ωPBE-D3(BJ)": 32.2}}], "B3LYP-D4_harmonic_wavenumbers_cm⁻¹": "59 82 91 101 130 165 260 374 425 472 490 568 598 625 712 899 948 1069 1075 1159 1314 1354 1407 1444 1586 1586 1591 3064 3121 3480 3544 3746 3814", "B3LYP-D4_atoms_Å": "Cu 0.000 0.000 0.000; N -0.074 -1.949 0.298; C 1.270 -2.546 0.166; C 2.191 -1.774 -0.792; O 1.872 -0.584 -1.094; O 3.225 -2.367 -1.183; H -0.698 -2.337 -0.416; H -0.487 -2.210 1.196; H 1.218 -3.597 -0.156; H 1.759 -2.528 1.152; O -0.291 1.941 -0.009; H 0.057 2.406 -0.789; H -1.211 2.239 0.084", "forms_compared_with_outer_waters": {"about": "Each is from its own search, and as DFT left it. Their free energies are by ωB97M-V and the learned potential's vibrations, and are unsure by about 10 kJ/mol. ", "forms": [{"form": "[Cu(C₂H₄NO₂)(H₂O)]", "spin": "singlet", "shape": "T-shaped", "donors": {"amine N of C₂H₄NO₂": 1, "carboxyl O of C₂H₄NO₂": 1, "H₂O": 1}, "free_energy_kJ_per_mol": 0}, {"form": "[Cu(C₂H₄NO₂)(H₂O)₃]", "spin": "singlet", "shape": "tetrahedral", "donors": {"amine N of C₂H₄NO₂": 1, "H₂O": 3}, "free_energy_kJ_per_mol": 19}]}, "its_clusters_with_outer_waters": [{"hydrogen_bonds_given_to_the_outer_waters": 3, "hydrogen_bonds_taken_from_them": 5, "ωB97M-V_charge_on_them_e": -0.1, "B3LYP-D4_bonds_to_the_centre_Å": {"amine N of C₂H₄NO₂": [1.954], "carboxyl O of C₂H₄NO₂": [2.364], "H₂O": [1.934]}, "ωB97M-V_chemical_potential_less_that_with_no_outer_waters_kJ_per_mol": -13.0}], "the_first_cluster's_B3LYP-D4_atoms_Å": "Cu 0.000 0.000 0.000; N 0.020 -1.954 -0.048; C 1.385 -2.507 -0.099; C 2.361 -1.626 -0.880; O 1.999 -0.450 -1.177; O 3.480 -2.123 -1.173; H -0.486 -2.215 -0.908; H -0.491 -2.382 0.726; H 1.400 -3.517 -0.538; H 1.782 -2.592 0.925; O -0.229 1.914 0.152; H 0.122 2.383 -0.670; H -1.197 2.153 0.219; O 2.933 0.109 -4.879; H 3.609 -0.496 -4.475; H 3.164 0.189 -5.816; O 0.588 -0.498 -3.589; H 1.338 -0.349 -4.212; H 1.012 -0.437 -2.706; O 1.472 2.511 2.253; H 0.802 2.362 1.545; H 0.956 2.666 3.058; O 2.900 0.128 2.319; H 2.368 0.958 2.307; H 2.291 -0.556 2.004; O -3.073 0.490 -1.846; H -2.674 -0.332 -1.522; H -2.414 0.849 -2.491; O 3.015 1.710 -2.515; H 2.786 0.909 -1.987; H 3.023 1.374 -3.434; O 4.705 -1.416 -3.502; H 4.271 -1.640 -2.639; H 4.942 -2.271 -3.893; O 4.307 -4.610 -0.383; H 3.960 -3.729 -0.669; H 3.758 -5.253 -0.856; O -1.172 1.532 -3.542; H -0.531 0.778 -3.653; H -1.460 1.769 -4.436; O -1.141 -2.521 -2.796; H -2.035 -2.163 -2.910; H -0.550 -1.848 -3.201; O -2.857 2.369 0.128; H -3.035 1.666 -0.550; H -3.321 2.079 0.928; O 0.641 3.043 -2.064; H 1.507 2.607 -2.267; H -0.002 2.622 -2.679"}], "run_times": ["a search by a learned potential (OrbMol-v2, with a cheap continuum), with single points by B3LYP-D4 in C-PCM water in PySCF, 3 runs (3 to 25 atoms): 18 to 753 s each on 8 vCPUs (AMD EPYC).", "relaxation of the likeliest forms by B3LYP-D4 in C-PCM water, in PySCF (25 atoms): 998 s on 16 vCPUs (AMD EPYC).", "a search by a learned potential (OrbMol-v2, with a cheap continuum), with single points and forces by B3LYP-D4 in C-PCM water in PySCF, 4 runs (19 to 25 atoms): 351 to 1,297 s each on 8 vCPUs (AMD EPYC, Intel Xeon).", "relaxation of the likeliest forms by B3LYP-D4 in C-PCM water, in PySCF, 4 runs (16 to 19 atoms): 142 to 351 s each on 8 vCPUs (AMD EPYC, Intel Xeon).", "relaxation of the likeliest forms by B3LYP-D4 in C-PCM water, in PySCF (3 atoms): 17 s on 4 vCPUs (AMD EPYC).", "vibrations by B3LYP-D4 in C-PCM water, in PySCF, 3 runs (2 to 13 atoms): 5 to 386 s each on 4 vCPUs (AMD EPYC, Intel Xeon).", "def2-TZVPD single points in PySCF, in four functionals in SMD water, and in ωB97M-V also in C-PCM and a vacuum, 11 runs (2 to 22 atoms): 5 to 1,265 s each on 4 vCPUs (AMD EPYC, Intel Xeon).", "vibrations by B3LYP-D4 in C-PCM water, in PySCF, 5 runs (16 to 22 atoms): 253 to 809 s each on 16 vCPUs (AMD EPYC, Intel Xeon).", "a search of outer waters by a learned potential (OrbMol-v2, with a cheap continuum), 4 runs (49 to 58 atoms): 450 to 1,387 s each on 32 vCPUs (AMD EPYC, Intel Xeon).", "relaxation with outer waters by B3LYP-D4 in C-PCM water, in PySCF (58 atoms): 1,551 s on 32 vCPUs (AMD EPYC).", "def2-TZVPD single points in PySCF, in three functionals in SMD water, 3 runs (55 to 58 atoms): 630 to 1,334 s each on 32 vCPUs (AMD EPYC, Intel Xeon).", "relaxation with outer waters by B3LYP-D4 in C-PCM water, in PySCF, 3 runs (49 to 55 atoms): 792 to 1,140 s each on 16 vCPUs (AMD EPYC, Intel Xeon).", "vibrations with outer waters by B3LYP-D4 in C-PCM water, in PySCF, 6 runs (49 to 58 atoms): 1,471 to 2,407 s each on 32 vCPUs (AMD EPYC, Intel Xeon).", "def2-TZVPD single points in PySCF, in three functionals in SMD water (49 atoms): 966 s on 16 vCPUs (AMD EPYC).", "relaxation by B3LYP-D4 in C-PCM water, in PySCF (2 atoms): 17 s on 4 vCPUs (AMD EPYC)."]}